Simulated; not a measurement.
{"series": "Hf0.5Zr0.5O2 with 4 X on cation sites, in a cell of 32 formula units, as a (001) film at +2% strain", "what_changes": "the element X", "about": "These values are gathered from the members' own records, and the series may have further members that aren't given here. A pair of members is compared in the methods that have both. The methods disagree on it if two put it in opposite orders, each by more than any stated margin, and it's otherwise too close to tell if one is within that margin. Signs are counted likewise. A percentage is null where the mean size is within the margin. Agreement between methods doesn't show that they're right.", "quantities": [{"quantity": "the monoclinic (P2₁/c) phase's energy over that of the polar phase in the film's named orientation, in meV per formula unit"}, {"quantity": "the best-oriented polar phase's energy over that of the polar phase in the film's named orientation, in meV per formula unit"}, {"quantity": "the polar phase's gap, in eV", "methods_and_checks": ["DFT, from structures that the learned potential PET-MAD proposed. Each semilocal functional has its own relaxations, and any other method is a single point on those of r²SCAN+rVV10. A film is a bulk cell, strained from its own composition's stress-free polar phase. The gap counts a defect's level. The nearest checks against measurements follow. The HSE06 gap, against a film of Hf0.5Zr0.5O2: 6% too high on 1 value (mark 10%). This met our marks."], "agreement": {"margin": 0.03, "all methods": {"on_each_pair's_order": {"agree": 1, "disagree": 0}}, "PBEsol against r²SCAN+rVV10": {"on_each_pair's_order": {"agree": 1, "disagree": 0}, "mean_difference": -0.335, "mean_absolute_difference_as_percent_of_the_mean_size": 12.0}, "LDA against r²SCAN+rVV10": {"on_each_pair's_order": {"agree": 1, "disagree": 0}, "mean_difference": -0.32, "mean_absolute_difference_as_percent_of_the_mean_size": 11.4}, "HSE06 against r²SCAN+rVV10": {"on_each_pair's_order": {"agree": 1, "disagree": 0}, "mean_difference": 1.41, "mean_absolute_difference_as_percent_of_the_mean_size": 50.3}}}, {"quantity": "the barrier to uniform reversal across the cation planes, in meV per formula unit"}, {"quantity": "the barrier on the lowest free path found, in meV per formula unit"}, {"quantity": "the polarisation that reverses across the cation planes, in μC/cm²", "methods_and_checks": ["DFT, from structures that the learned potential PET-MAD proposed. Each semilocal functional has its own relaxations, and any other method is a single point on those of r²SCAN+rVV10. A film is a bulk cell, strained from its own composition's stress-free polar phase. The nearest checks against measurements follow, for r²SCAN+rVV10. The polarisation by the tetragonal route, against spontaneous ones inferred from Y-doped HfO2 films: 12% off on 3 values (mark 20%). This met our marks. That polarisation, against √3 times the remanent one of (111) HfO2 films with Ce, Y or Zr: 2.1 times as large on 5 values (mark 20%); the changes are 46% off; 2 of 2 go the right way. This missed our marks. A remanent value counts only the part of a film that is polar and switches."], "agreement": {"margin": 0.3, "all methods": {"on_each_pair's_order": {"agree": 1, "disagree": 0}}, "PBEsol against r²SCAN+rVV10": {"on_each_pair's_order": {"agree": 1, "disagree": 0}, "mean_difference": -0.8, "mean_absolute_difference_as_percent_of_the_mean_size": 1.0}, "LDA against r²SCAN+rVV10": {"on_each_pair's_order": {"agree": 1, "disagree": 0}, "mean_difference": -4.2, "mean_absolute_difference_as_percent_of_the_mean_size": 5.5}}}]}